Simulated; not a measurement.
{"formula": "LaTe3", "space_group": "Cmcm", "property": "sound speeds, the Debye temperature, and rough estimates of the thermal conductivity", "method": {"name": "Christoffel's equation for sound, starting from the crystal as relaxed in PBE+D3", "program": "dft", "run_in": "PBE+D3", "by_quantity": ["Debye temperature, longitudinal speed of sound, transverse speed of sound: PBE+D3, from the elastic constants"], "in_general": "The elastic constants, from strained cells in the ground state's own method, give the speeds and the Debye temperature. Cahill's model gives the conductivity of a glass, and Slack's formula a rough one for the crystal, with no scattering calculated and the anharmonicity guessed from Poisson's ratio. In our test on 51 measured crystals, with r²SCAN's elastic constants, Slack's was typically off by a factor of 2.6, either way. The ground state's own program gives the stresses. Our own scripts fit the elastic constants to them, and apply the published formulas."}, "caution": "Some of these results are doubtful; see the notes after them.", "values": {"longitudinal_sound_speed_of_a_polycrystal_in_km/s": 3.36, "shear_sound_speed_of_a_polycrystal_in_km/s": 1.91, "Debye_mean_of_the_sound_speeds_in_km/s": 2.04, "highest_sound_speed_in_any_direction_in_km/s": 4.41, "lowest_sound_speed_in_any_direction_in_km/s": 1.55, "acoustic_impedance_of_a_polycrystal_in_MRayl": 23.3, "Debye_temperature_from_the_elastic_constants_in_K": 193, "least_lattice_thermal_conductivity_at_300_K_by_Cahill's_model_in_W/(m_K)": 0.39, "lattice_thermal_conductivity_at_300_K_by_Slack's_formula_in_W/(m_K)": null}, "structure": {"cell": {"a": 4.37, "b": 26.034, "c": 4.381}, "sites": [["La", "4c", 0, 0.1683, 0.25], ["Te", "4c", 0, 0.2961, 0.25], ["Te", "4c", 0, 0.5687, 0.25], ["Te", "4c", 0, 0.9314, 0.25]], "relaxed_in": "PBE+D3", "starting_structure": "a calculated one from the Materials Project"}, "notes_on_the_results": {"notes": ["Sound, from the elastic constants by the DFT code's PBE+D3: in a polycrystal 3.36 km/s lengthwise and 1.91 in shear, from a bulk modulus of 44.5 GPa, a shear modulus of 25.3 GPa and a density of 6.95 g/cm³. Its acoustic impedance is 23.3 MRayl.", "The three waves' speeds in km/s are 3.75, 2.84 and 1.55 along a; 2.85, 1.55 and 1.55 along b. Over all directions they range from 1.55 to 4.41.", "Debye temperature: 193 K, from a mean speed of 2.04 km/s, which is over the single crystal's directions and weights the slowest waves most.", "Cahill's model gives 0.39 W/(m K) at 300 K for the conductivity that its lattice would have as a glass, which is roughly the least that it could have.", "In PBE+D3 it is a metal, whose electrons carry and scatter heat, so Slack's estimate is left out.", "A strain moves atoms by up to 0.08 Å, so a constant may depend on the strain's size."]}, "run_times": {"this_calculation": ["PBE+D3 relaxation in a fixed cell for the elastic constants, 7 runs (8 atoms, 16×16×16 k-mesh): from 2.3 min (4 steps) to 7.7 min (5 steps) on 16 vCPUs, summing to 33 min.", "PBE+D3 single point for the elastic constants (8 atoms, 16×16×16 k-mesh): 25 s on 16 vCPUs (AMD EPYC).", "Together these used 8.8 vCPU-hours."]}}